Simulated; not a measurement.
{"material": "amorphous SiO₂/largely crystalline HfO₂ with an oxide layer of 50% Sm and 50% Te", "family": "dipole layers between amorphous silica and largely crystalline hafnia", "design": {"dopant": "Sm", "codopant": "Te", "share": 50}, "added_cations_1e14_per_cm2": {"Sm": 3.63, "Te": 3.63}, "method": "Learned potentials made this structure. NEP89 quenched the two films, and PET-MAD relaxed them, and then, with every mass set to 25 u, melted the middle of the stack at 5000 K, held it at 3200 K for 4.5 ps, cooled it to 1400 K in 9 ps and then to 100 K, and relaxed it. r²SCAN in our DFT code at 500 eV (PAW, Γ point, dipole correction) then relaxed it for up to 12 steps, towards 0.12 eV/Å. Atoms tagged 0 stayed where the potentials put them, and those tagged 2 moved as one body. The undoped stacks' and crystalline oxides' values were calculated beforehand in our DFT code, with the same PAW files. A threshold shift is the vacuum step of a blank, which is the same stack with a layer of HfO₂, less this stack's. The learned potential is poor for open 4f shells, so it melted Y in place of Sm, and only the DFT relaxation tells the two apart. There Sm is trivalent, with its 4f electrons held in the core, so their levels are left out of the gap.", "check_against_measurements": "This method missed its check: for six elements, differences between mean shifts were 0.32 V off, where 0.25 was allowed and predicting no change gives 0.44. That supports a large change's direction, and not its size. The other quantities are unchecked. No measured shift was compared for Sm. No measured shift was compared for Te.", "limits": "There is no silicon channel, gate metal or fixed charge, and the layer was put at the interface by hand. The potentials have no explicit long-range electrostatics. PET-MAD's energies favour large dipoles more than r²SCAN's do, so it probably exaggerates differences between layers. The slab's free faces can set its gap. The melt's height is fixed by an assumed volume for each oxide, which the added thickness mostly repeats.", "note": "This is one small glass. Its step scatters from glass to glass by 0.6 to 1.2 V, depending on the layer, so only the mean of many is a prediction. A state's shares are as our DFT code divides it among the atoms, and another division would give other shares.", "caution": "Some of these results are doubtful; see the notes after them.", "zero_of_the_shifts": "The blank only adds HfO₂ to HfO₂, which should shift nothing, yet its vacuum step lies 0.26 ± 0.05 V from that of the stack with no layer, for an unknown cause. So the zero of these shifts is unsure by about that much, and those from the blank were mostly more negative than the measured ones.", "threshold_shift_of_all_cells_V": {"mean": -0.492, "standard_error": 0.078, "cells": 128, "mean_from_the_stack_with_no_layer": -0.228}, "r2SCAN": {"vacuum_step_hafnia_less_silica_eV": -0.754, "slab_gap_eV": 2.539, "highest_filled_state_shares": {"O": 0.95, "Si": 0.0, "Hf": 0.05, "Te": 0.0, "Sm": 0.0}, "lowest_empty_state_shares": {"O": 0.45, "Si": 0.02, "Hf": 0.01, "Te": 0.51, "Sm": 0.01}, "threshold_shift_V": -1.19, "largest_force_left_eV_per_angstrom": 0.086, "dopants": {"Sm": {"effective_coordination_number": 6.21, "oxygen_bond_angstrom": 2.382, "share_of_its_oxygens_on_Si": 0.3, "share_of_its_oxygens_on_Hf": 0.65}, "Te": {"effective_coordination_number": 3.23, "oxygen_bond_angstrom": 1.922, "share_of_its_oxygens_on_Si": 0.25, "share_of_its_oxygens_on_Hf": 0.42}}, "Si_O_Si_bridges": 42, "oxygens_on_one_Si": 12, "O_O_bonds": 0}, "structure_from_the_learned_potentials": {"cell_angstrom": [10.5, 10.5, 30.0], "elements": "O O O O O Si Si O Si Si Si Si O O O O O O Si O O O Si O Si Si O Si Si O O O O O O Si O O O O Si O O O O Si Si Si O O O Si Si Si O O O O O O O Si O O O Si O O Si Si O O Hf Hf O Hf Hf O Hf O O O O O Hf O O O O Hf O O Hf Hf Hf Hf Hf O Hf O O Hf Hf O O O O O O O O Hf O O Hf O Hf O O O O O Hf O O Hf O O O O O Hf O O O O Hf O Hf O O O Hf O O O O O O O Te Sm O Te Te O O O Sm O O O Sm Sm Te O", "tags": "1110001010101101001111000100110001011100111010110101001111011100011100002121211222111211111221211111222121112222222222212111111221222111211212221111111111111111111111", "positions_angstrom": [[7.312, 0.788, 9.696], [1.219, 7.876, 9.867], [9.978, 8.581, 13.097], [3.056, 2.138, 5.423], [9.836, 2.84, 7.716], [6.588, 8.017, 8.673], [9.77, 9.916, 12.191], [6.633, 6.939, 7.468], [2.746, 8.26, 9.488], [5.746, 5.693, 6.98], [7.649, 3.783, 12.182], [9.728, 3.36, 6.161], [9.061, 9.732, 10.754], [3.504, 10.019, 13.1], [7.892, 8.933, 8.518], [5.307, 0.331, 11.295], [4.562, 0.267, 6.59], [6.863, 2.815, 7.656], [7.891, 6.391, 10.905], [2.874, 1.02, 10.996], [7.1, 2.294, 11.876], [6.768, 7.181, 10.034], [1.737, 2.535, 6.257], [1.404, 1.349, 7.333], [3.181, 6.99, 6.836], [0.518, 6.39, 10.098], [0.522, 5.616, 8.665], [4.098, 9.515, 7.457], [9.827, 0.859, 14.599], [7.325, 4.177, 16.523], [2.936, 9.624, 8.608], [5.341, 8.984, 8.346], [10.031, 4.957, 6.287], [0.712, 0.104, 11.915], [1.696, 6.51, 6.435], [1.32, 1.401, 11.193], [3.55, 8.775, 10.835], [3.057, 1.459, 15.994], [3.284, 7.019, 8.471], [5.412, 4.876, 8.342], [0.198, 8.599, 14.596], [0.556, 1.707, 9.818], [7.65, 4.762, 10.893], [1.871, 3.975, 7.025], [0.097, 2.28, 14.454], [6.883, 3.196, 6.061], [0.153, 3.392, 13.296], [3.792, 10.251, 11.533], [3.531, 8.483, 6.334], [0.885, 4.723, 13.86], [0.426, 2.668, 5.301], [3.41, 3.008, 15.435], [5.512, 3.273, 8.456], [0.095, 1.511, 8.288], [1.377, 5.581, 11.164], [9.433, 6.667, 10.52], [9.152, 3.7, 12.784], [1.118, 2.792, 12.077], [6.562, 4.777, 5.932], [9.044, 0.49, 13.198], [8.74, 0.997, 15.758], [8.459, 10.215, 9.301], [9.449, 0.382, 8.191], [4.343, 6.039, 6.256], [8.344, 2.953, 5.453], [6.281, 1.485, 10.716], [5.47, 2.675, 9.952], [7.432, 6.84, 12.426], [0.892, 5.282, 7.127], [4.426, 1.811, 6.214], [4.299, 2.592, 7.637], [5.72, 2.302, 5.366], [7.39, 1.745, 24.269], [0.439, 10.295, 20.191], [2.137, 0.601, 24.688], [0.347, 3.054, 20.568], [3.889, 1.752, 24.269], [4.645, 5.115, 18.416], [1.889, 5.893, 15.214], [2.134, 5.855, 24.696], [0.386, 3.005, 22.69], [9.137, 8.294, 24.638], [5.652, 4.697, 21.088], [7.375, 6.844, 19.795], [3.492, 2.181, 20.621], [5.641, 0.601, 24.692], [2.028, 9.42, 21.109], [7.316, 0.46, 19.643], [1.595, 1.413, 20.758], [7.593, 8.992, 20.105], [0.536, 1.055, 18.315], [0.384, 5.53, 22.882], [3.884, 7.005, 24.266], [10.492, 7.831, 17.841], [9.137, 9.662, 23.16], [5.4, 6.149, 19.896], [7.477, 2.267, 20.676], [3.228, 2.631, 18.624], [2.443, 0.608, 17.872], [7.617, 3.486, 19.132], [9.134, 5.853, 24.699], [0.386, 1.748, 24.269], [5.638, 9.666, 23.163], [5.686, 9.24, 21.017], [5.636, 5.857, 24.696], [0.183, 4.218, 18.953], [2.551, 4.135, 16.269], [9.471, 1.566, 20.315], [7.389, 0.28, 22.871], [5.636, 3.043, 24.643], [9.138, 3.04, 24.652], [2.136, 9.668, 23.16], [2.133, 8.296, 24.632], [0.386, 8.256, 22.679], [7.387, 7.002, 24.268], [0.386, 0.283, 22.874], [9.136, 4.412, 23.177], [7.396, 3.002, 22.69], [5.633, 8.297, 24.638], [4.781, 5.626, 11.737], [3.887, 8.257, 22.68], [3.275, 9.556, 16.744], [4.032, 10.345, 14.939], [2.271, 3.94, 20.817], [8.957, 9.228, 18.448], [8.952, 5.396, 19.439], [4.994, 3.208, 15.907], [7.391, 8.252, 22.682], [3.886, 5.529, 22.883], [6.332, 6.781, 16.879], [3.89, 0.283, 22.876], [5.637, 4.417, 23.174], [2.138, 3.042, 24.644], [9.242, 9.497, 21.059], [9.152, 4.19, 21.096], [1.503, 6.48, 17.165], [0.385, 7.004, 24.266], [5.475, 2.195, 20.302], [3.819, 8.878, 20.386], [9.135, 0.596, 24.69], [6.651, 1.552, 17.081], [7.389, 5.529, 22.882], [2.134, 4.415, 23.173], [3.888, 3.005, 22.687], [10.223, 6.865, 19.549], [6.665, 4.415, 13.373], [1.286, 9.217, 18.596], [0.451, 10.213, 14.905], [3.591, 0.243, 19.453], [3.567, 6.931, 20.094], [5.749, 6.158, 13.204], [8.744, 0.89, 17.976], [5.16, 8.427, 18.568], [7.77, 5.922, 16.031], [4.519, 7.834, 16.887], [3.282, 3.007, 13.854], [1.561, 7.757, 14.529], [8.99, 6.105, 17.45], [2.855, 4.603, 12.377], [3.516, 5.804, 14.161], [5.249, 8.765, 15.4], [5.635, 0.874, 14.578], [2.353, 4.883, 18.563], [5.584, 3.174, 18.204], [6.713, 2.244, 15.325], [9.843, 8.029, 15.84]]}, "structure_after_r2SCAN": {"cell_angstrom": [10.5, 10.5, 30.0], "elements": "O O O O O Si Si O Si Si Si Si O O O O O O Si O O O Si O Si Si O Si Si O O O O O O Si O O O O Si O O O O Si Si Si O O O Si Si Si O O O O O O O Si O O O Si O O Si Si O O Hf Hf O Hf Hf O Hf O O O O O Hf O O O O Hf O O Hf Hf Hf Hf Hf O Hf O O Hf Hf O O O O O O O O Hf O O Hf O Hf O O O O O Hf O O Hf O O O O O Hf O O O O Hf O Hf O O O Hf O O O O O O O Te Sm O Te Te O O O Sm O O O Sm Sm Te O", "tags": "1110001010101101001111000100110001011100111010110101001111011100011100002121211222111211111221211111222121112222222222212111111221222111211212221111111111111111111111", "positions_angstrom": [[7.345, 0.791, 9.706], [1.235, 7.86, 9.883], [10.052, 8.455, 13.035], [3.056, 2.138, 5.423], [9.836, 2.84, 7.716], [6.588, 8.017, 8.673], [9.839, 9.794, 12.14], [6.633, 6.939, 7.468], [2.751, 8.255, 9.487], [5.746, 5.693, 6.98], [7.67, 3.767, 12.208], [9.728, 3.36, 6.161], [9.083, 9.667, 10.723], [3.526, 9.932, 13.071], [7.892, 8.933, 8.518], [5.332, 0.308, 11.277], [4.562, 0.267, 6.59], [6.863, 2.815, 7.656], [7.913, 6.374, 10.906], [2.91, 1.0, 10.99], [7.104, 2.285, 11.882], [6.794, 7.164, 10.022], [1.737, 2.535, 6.257], [1.404, 1.349, 7.333], [3.181, 6.99, 6.836], [0.529, 6.373, 10.106], [0.522, 5.616, 8.665], [4.098, 9.515, 7.457], [9.884, 0.715, 14.557], [7.377, 3.936, 16.557], [2.936, 9.624, 8.608], [5.341, 8.984, 8.346], [10.031, 4.957, 6.287], [0.784, -0.042, 11.821], [1.696, 6.51, 6.435], [1.337, 1.312, 11.172], [3.591, 8.752, 10.808], [3.12, 1.266, 15.979], [3.284, 7.019, 8.471], [5.412, 4.876, 8.342], [0.271, 8.433, 14.536], [0.581, 1.673, 9.804], [7.706, 4.735, 10.908], [1.871, 3.975, 7.025], [0.139, 2.15, 14.445], [6.883, 3.196, 6.061], [0.17, 3.284, 13.304], [3.824, 10.222, 11.522], [3.531, 8.483, 6.334], [0.938, 4.599, 13.846], [0.426, 2.668, 5.301], [3.454, 2.814, 15.385], [5.512, 3.273, 8.456], [0.095, 1.511, 8.288], [1.384, 5.533, 11.146], [9.45, 6.658, 10.512], [9.155, 3.636, 12.848], [1.078, 2.674, 12.06], [6.562, 4.777, 5.932], [9.136, 0.384, 13.133], [8.77, 0.831, 15.684], [8.472, 10.201, 9.302], [9.449, 0.382, 8.191], [4.343, 6.039, 6.256], [8.344, 2.953, 5.453], [6.3, 1.475, 10.719], [5.475, 2.663, 9.95], [7.459, 6.825, 12.418], [0.892, 5.282, 7.127], [4.426, 1.811, 6.214], [4.299, 2.592, 7.637], [5.72, 2.302, 5.366], [7.396, 1.322, 24.228], [0.45, 9.929, 20.174], [2.143, 0.178, 24.647], [0.364, 2.656, 20.524], [3.896, 1.328, 24.227], [4.764, 4.93, 18.332], [2.005, 5.722, 15.161], [2.14, 5.432, 24.655], [0.393, 2.582, 22.649], [9.143, 7.872, 24.596], [5.654, 4.34, 20.977], [7.447, 6.449, 19.714], [3.505, 1.822, 20.623], [5.648, 0.178, 24.65], [2.031, 9.026, 21.066], [7.303, 0.036, 19.636], [1.635, 1.032, 20.755], [7.634, 8.591, 20.053], [0.589, 0.772, 18.331], [0.391, 5.107, 22.84], [3.891, 6.582, 24.225], [10.518, 7.551, 17.769], [9.144, 9.239, 23.118], [5.449, 5.873, 19.884], [7.485, 1.791, 20.685], [3.267, 2.334, 18.649], [2.49, 0.353, 17.857], [7.757, 2.884, 19.071], [9.141, 5.43, 24.658], [0.393, 1.325, 24.228], [5.645, 9.243, 23.122], [5.688, 8.714, 20.953], [5.643, 5.434, 24.654], [0.191, 3.803, 18.882], [2.631, 3.962, 16.21], [9.51, 1.129, 20.373], [7.396, -0.143, 22.83], [5.643, 2.62, 24.602], [9.144, 2.616, 24.61], [2.142, 9.246, 23.119], [2.14, 7.873, 24.591], [0.392, 7.833, 22.638], [7.394, 6.579, 24.227], [0.392, -0.14, 22.832], [9.143, 3.989, 23.135], [7.403, 2.58, 22.649], [5.64, 7.874, 24.597], [4.875, 5.626, 11.668], [3.894, 7.834, 22.639], [3.365, 9.329, 16.716], [4.085, 10.176, 14.911], [2.244, 3.586, 20.844], [8.998, 8.879, 18.43], [9.065, 5.025, 19.362], [5.049, 3.018, 15.818], [7.398, 7.829, 22.64], [3.892, 5.106, 22.842], [6.419, 6.594, 16.682], [3.897, -0.14, 22.834], [5.643, 3.994, 23.132], [2.145, 2.619, 24.602], [9.268, 9.068, 21.021], [9.195, 3.848, 21.036], [1.556, 6.29, 17.073], [0.392, 6.581, 24.224], [5.497, 1.786, 20.361], [3.8, 8.519, 20.309], [9.142, 0.173, 24.648], [6.611, 1.258, 16.947], [7.395, 5.106, 22.841], [2.14, 3.992, 23.131], [3.895, 2.582, 22.645], [10.399, 6.436, 19.442], [6.658, 4.409, 13.365], [1.325, 8.914, 18.538], [0.5, 10.055, 14.861], [3.616, -0.091, 19.435], [3.527, 6.574, 19.973], [5.753, 6.159, 13.18], [8.75, 0.672, 17.954], [5.196, 8.108, 18.493], [7.848, 5.632, 15.957], [4.606, 7.604, 16.78], [3.29, 2.809, 13.806], [1.643, 7.598, 14.474], [9.044, 5.846, 17.385], [2.967, 4.438, 12.24], [3.646, 5.642, 14.092], [5.321, 8.609, 15.34], [5.665, 0.702, 14.455], [2.368, 4.765, 18.65], [5.604, 2.88, 18.22], [6.724, 2.048, 15.251], [9.909, 7.834, 15.765]]}, "notes_on_the_results": {"known_limit": "Where our DFT code holds a lanthanide's 4f shell in the core, it uses pslibrary's PAW files with an added f projector. That projector was set by agreement with VASP, so a repeat in VASP isn't wholly independent. "}, "run_times": ["melt and quench of 2 cells with the learned potential PET-MAD, 64 runs (166 atoms): 2,149 to 7,914 s each on 4 vCPUs (AMD EPYC, Intel Xeon).", "r²SCAN relaxation in our DFT code, 128 runs (166 atoms): 129 to 959 s each on 16 vCPUs (AMD EPYC, Intel Xeon).", "HSE06 single point in our DFT code, 4 runs (166 atoms): 522 to 1,186 s each on 16 vCPUs (AMD EPYC, Intel Xeon)."]}